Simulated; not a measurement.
{"formula": "HfAuB", "space_group": "Cmcm", "property": "optical response and colour of a metal", "method": {"name": "r²SCAN", "program": "dft", "known_error": "In our tests on 21 metals, its reflectance near 633 nm missed the measured one by 4 percentage points in the median, but by 19 to 28 in copper, TiN and AuAl₂, and in an earlier test by 38 in VN."}, "notes": ["The spectrum is that of independent particles, without local fields or spin–orbit coupling. The free electrons' damping isn't calculated, but taken as 0.1 eV. The transitions between bands are smeared by 0.1 eV, and their lifetimes, which would smooth peaks and dips, are left out.", "A reflectance is a flat surface's at normal incidence, and the colour is that of its mirror reflection in daylight. They and ε are means over polarisations. The film is free-standing and has that mean ε, and the sunlight is AM1.5G. The sphere is far smaller than the wavelength, and a value for a range is a mean over photon energy. The dip is the lowest clear local minimum from 390 to 750 nm, and its place is only rough.", "r²SCAN puts the filled d bands of Au too high, so any transitions from them begin too low, in a true metal by some tenths of an eV.", "The lowest plasmon is taken as the first energy at which ε₁ rises through zero with an ε₂ under 2, or under 5 if that zero is sharp. The strongest peak of energy loss can lie far higher. Over 8 eV ε₁ often grazes zero, so the plasmon can be many eV wide, and another zero could have counted. Its energy hasn't been tested against measurement."], "values": {"unscreened_plasma_energy_of_free_electrons_eV": 4.45, "least_unscreened_plasma_energy_over_polarisations_eV": 2.26, "polarisation_of_plasmon_and_onset": "along a", "lowest_plasmon_eV": 16.36, "interband_onset_eV": null, "reflectance_percent": {"450 nm": 43, "550 nm": 45, "633 nm": 51, "650 nm": 51}, "permittivity_at_633_nm": {"ε1": 6.1, "ε2": 20}, "dip_in_reflectance": {"wavelength_nm": 450, "reflectance_percent": 43}, "interband_ε2": {"0.5 eV": 20, "0.75 eV": 15, "1 eV": 16, "1.25 eV": 19, "1.5 eV": 19, "2 eV": 19, "3 eV": 14, "5 eV": 8.5}, "colour_CIELAB": {"L*": 74, "a*": 4, "b*": 4, "C*": 5}, "sunlight_absorbed_by_an_opaque_piece_percent": 49, "daylight_through_a_10_nm_film_percent": 28, "width_of_hyperbolic_range_eV": 0.15, "absorption_of_a_small_sphere_in_water_um2_per_um3": {"400 to 700 nm": 13, "700 to 1350 nm": 5.9}, "mean_interband_ε2_from_800_to_2500_nm": 17}, "structure": {"cell": {"a": 3.569, "b": 14.649, "c": 3.218}, "sites": [["Hf", "4c", 0, 0.0889, 0.25], ["Au", "4c", 0, 0.3016, 0.25], ["B", "4c", 0, 0.4714, 0.25]], "relaxed_in": "r²SCAN", "starting_structure": "a calculated one from the Alexandria database"}, "ground_state": {"method": "r²SCAN", "program": "dft", "energy_above_hull_meV_per_atom": 77, "magnetic_order": "none"}, "notes_on_the_results": {"notes": ["The free electrons' plasma energy is 4.45 eV (5.5 along a, 2.3 along b and 4.9 along c). The plasmon is given for light polarised along a, where the crystal conducts best. That polarisation's ε₁ first rises through zero at 1.16 eV, but with an ε₂ of 18 that is too damped to count as a plasmon. The lowest zero that is sharp, or has little loss, is the plasmon at 16.36 eV.", "Up to 8 eV, the mean ε₂ of the transitions between bands has local peaks of 19 at 1.4 eV and 17 at 3.6 eV. For light polarised along a, the ε₂ of the transitions between bands is already over 1 at 0.3 eV, the lowest energy that is looked at, so no onset is given. A clear window, in which it stays under 1 just above the plasmon, is looked for only where the plasmon lies under 5 eV.", "At 633 nm, by axis, ε is −1.4 + 16i along a, 15 + 27i along b and 4.2 + 16i along c. Depending on the polarisation, it reflects 52% along a, 54% along b and 46% along c, a contrast of 8 points.", "The absorption of a small sphere of it in water has no strong, clear peak between 0.5 and 5 eV, but rises to 51 μm² per μm³ by 5 eV. The sphere's plasmon needs ε₁ near −3.5 and a small ε₂.", "From 0.72 eV to 0.87 eV the crystal is hyperbolic: ε₁ is negative for one polarisation and positive for another, and in both larger in size than ε₂. The loss matters least at 0.82 eV, where ε is −24 + 19i along a, 20 + 16i along b and −16 + 19i along c. Its lower end is set by the positive ε₁, and just beyond it ε is 18 + 18i along b. Its upper end is set by the negative ε₁, and just beyond it ε is −18 + 18i along a."]}, "run_times": {"this_property": ["r²SCAN single point with independent-particle optics (6 atoms, 672 k-points, 336-point k-mesh for the optics, 87 bands, k·p interpolation between the k-points): 76 s on 4 vCPUs (Intel Xeon)."]}}